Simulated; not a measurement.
{"formula": "CsPaPt2Sb2", "space_group": "P-3m1", "property": "electric field gradients and quadrupole couplings", "method": {"name": "r²SCAN+rVV10", "program": "dft", "known_error": "These runs use's own PAW data, which differ from the ground state's."}, "notes": ["The gradients are for atoms at rest. Vzz is the tensor's principal value of largest size. A coupling is the size of eQVzz/h, for the isotope's tabulated quadrupole moment Q (Stone, IAEA, INDC(NDS)-0833, 2021).", "Spin–orbit coupling is left out, which can move the gradients at and beside Pa, Pt and Sb. In our tests it moved some heavy elements' by next to nothing, and Bi's in Bi₂Se₃ by over half.", "We haven't compared a gradient at Pt with measurement, so the known error doesn't cover it.", "The remaining notes are on the crystal's structure and ground state.", "Few compounds of Pa have been made, so a missing competing phase is likelier than usual.", "DFT can miss strong correlation in the 5f bands of protactinium, so the real states at the Fermi level may be quite different."], "caution": "Some of these results are doubtful; see the notes after them.", "structure": {"cell": {"a": 4.414, "c": 10.196}, "sites": [["Cs", "1a", 0, 0, 0], ["Pa", "1b", 0, 0, 0.5], ["Pt", "2d", "1/3", "2/3", 0.3474], ["Sb", "2d", "1/3", "2/3", 0.7217]], "relaxed_in": "r²SCAN+rVV10", "starting_structure": "a calculated one from the Alexandria database"}, "values": {"sites": {"Cs": {"Vzz_1e21_V_per_m2": -9.15, "asymmetry": 0.0, "isotope": "133Cs", "quadrupole_coupling_size_MHz": 0.759, "highest_NQR_line_MHz": 0.163}, "Pa": {"Vzz_1e21_V_per_m2": null}, "Pt": {"Vzz_1e21_V_per_m2": 47.2, "asymmetry": 0.0, "Vzz_axis": "along c"}, "Sb": {"Vzz_1e21_V_per_m2": -11.2, "asymmetry": 0.0, "isotope": "121Sb", "quadrupole_coupling_size_MHz": 148, "highest_NQR_line_MHz": 44.3}}}, "ground_state": {"method": "r²SCAN+rVV10", "program": "dft", "energy_above_hull_meV_per_atom": 9, "magnetic_order": "none"}, "notes_on_the_results": {"notes": ["In 10²¹ V/m², Vzz comes out as +1.9 (asymmetry 0.00) at Pa. That isn't given as a value, since the f shell may be partly filled, and this calculation can't be relied on for which of its orbitals are filled.", "By Löwdin's projections in the DFT code, Pt's d orbitals hold 8.92 electrons, and dxy + dx²−y² − (dxz + dyz)/2 − dz² is −0.12, with z along the axis of Vzz. These counts move charge from anions to cations, so they compare only between sites with like neighbours, and to about 0.03 electron. A positive imbalance makes Vzz more positive, but uneven p orbitals, which aren't counted, often outweigh it.", "The gradient at Pt is what is left of large parts that cancel.", "At Cs and Sb, a coarser mesh of k-points may change the gradient by up to a quarter, or by 0.04 × 10²¹ V/m² where it is small."]}, "run_times": {"this_property": ["r²SCAN+rVV10 single point with electric field gradients (6 atoms, 2,888 k-points): 63 s on 4 vCPUs (Intel Xeon).", "r²SCAN+rVV10 single point with electric field gradients on a coarser k-mesh as a check (6 atoms, 1,125 k-points): 70 s on 4 vCPUs (Intel Xeon).", "r²SCAN+rVV10 single point (6 atoms, 605 k-points): 41 s on 4 vCPUs (AMD EPYC).", "Together these used 12 vCPU-minutes."]}}